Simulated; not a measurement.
{"material": "SrHfO₃/SrSnO₃ on SrSnO₃(001)", "family": "junctions of perovskite oxides", "design": {"substrate": "SrSnO3", "face": "001", "first": "SrHfO3", "second": "SrSnO3"}, "junction": "SrHfO₃/SrSnO₃ on SrSnO₃(001)", "structure": "perovskite", "substrate": "SrSnO₃", "face": "(001)", "method": {"program": "dft", "version": "0.2.0 for most permittivities and relaxations of superlattices", "settings": "PAW at 520 eV. Each layer is relaxed in r²SCAN as a strained bulk crystal. Its band edges are those of a dielectric-dependent hybrid, which is PBE0 with its share of exact exchange set once to the inverse of the layer's electronic permittivity in r²SCAN. r²SCAN adds the shifts from a finer k-mesh and from spin–orbit coupling. The potentials at the atoms of an r²SCAN superlattice line up the two layers, whose middles are held while the interfaces relax, and the barriers are the mean of its two interfaces'."}, "check_against_measurements": {"summary": "The barrier for holes was compared with five measured junctions (Schafranek et al., 2011; Treske et al., 2015; Baniecki et al., 2017; Kim et al., 2019; Hoffmann et al., 2026), which are too few for a verdict. Two of the five are photoemission values that their authors think 0.3 and 0.4 eV too small, and two more junctions were left out since laboratories disagree. Its mean error was 0.58 eV in a value, more than the measured values' mean size of 0.34 eV, and 0.43 eV in a change between two junctions, which beats predicting no change (0.73 eV) only through one of the five. Two barriers calculated as 1.1 eV were measured as 0.16 and 0.30 eV, and one calculated as −0.54 eV as 0.15 eV. HSE06, which hadn't been chosen beforehand, did better on the same five, with 0.37 eV in a value and 0.16 eV in a change. The barrier for electrons did worse than predicting no change, with a mean error of 1.2 eV on six junctions, whose values were derived from valence offsets and gaps, or from tunnelling fits that their authors call underestimates (Kim et al., 2017 and 2019; Cho et al., 2021). Alloys and the gaps are unchecked.", "properties": {"barrier for holes": {"bar": "missed, with too few cases, an error in a change of 0.43 eV, against a bar of 0.35 and 0.73 for predicting no change, and an error in a value of 0.58 eV, against a bar of 0.17", "least_change_taken_as_resolved": "0.75 eV"}}, "failed": {"barrier for electrons": "an error in a change of 0.83 eV, against a bar of 0.13 and 0.27 for predicting no change"}}, "warnings": "An alloy is one small ordered cell, the interfaces are undoped, and the atoms don't vibrate. Whether a layer could be grown, or would relax its strain, separate or take another structure, is untested. Each bulk layer keeps a centre of inversion, so a ferroelectric is calculated unpolarised. The superlattice's free planes can polarise. In five junctions with a titanate, barring their moves in the plane changed the r²SCAN line-up by up to 0.05 eV. Relaxed in the DFT code's r²SCAN, eleven alloys' lattice constants lay from 0.1% below to 0.8% above the interpolated ones, so an alloy's strains can be out by that much. Two B cations in equal amounts are in rock-salt order, whose gap may be far from a random alloy's. The layers share an AO plane at one interface and a BO₂ plane at the other, and the barriers are the mean of the two. Those planes leave no charge even where the cations' valences differ, so any electron gas is left out.", "definitions": "The barrier for electrons is the second layer's conduction edge less the first's, and that for holes is the first's valence edge less the second's. Of the four methods, the last is the result, and the only one that the check against measurements speaks of. The substrate only sets the lattice in the plane. Strain is positive under tension, against a lattice that in an alloy is interpolated linearly between calculated ones.", "barriers_from_the_first_layer_into_the_second_eV": {"r²SCAN": {"electrons": -2.073, "holes": -0.005}, "HSE06": {"electrons": -2.301, "holes": 0.051}, "dielectric-dependent hybrid": {"electrons": -2.32, "holes": 0.104}, "that hybrid with spin–orbit coupling": {"electrons": -2.258, "holes": 0.148}}, "calculated_alignment": "staggered (type II)", "layers": [{"material": "SrHfO₃", "is_an_ordered_model_of_an_alloy": false, "strains_along_the_cell_vectors_in_the_plane_percent": [-0.99, -0.99], "principal_strains_in_the_plane_percent": [-0.99, -0.99], "strain_along_the_growth_percent": 0.59, "mean_bonds_A": {"Hf–O": 2.075}, "mean_B_O_B_angles_degrees": {"in the plane": 156.4, "across the plane": 158.9}, "electronic_permittivity_r2scan": 4.09, "share_of_exact_exchange": 0.245, "orbitals_of_the_edges_r2scan": {"valence": {"O 2p": 0.978, "Hf 5p": 0.009, "Hf 4f": 0.01}, "conduction": {"O 2p": 0.024, "Hf 5d": 0.975}}, "gap_eV": {"r²SCAN": 4.709, "HSE06": 5.792, "dielectric-dependent hybrid": 6.492, "that hybrid with spin–orbit coupling": 6.391}, "structure_before_relaxing_A": {"symbols": ["O", "O", "O", "O", "O", "O", "O", "O", "O", "O", "O", "O", "Hf", "Hf", "Hf", "Hf", "Sr", "Sr", "Sr", "Sr"], "cell": [[5.723, 0.0, 0.0], [0.0, 5.723, 0.0], [0.0, 0.0, 8.22275]], "positions": [[1.287675, 1.573825, -0.205573], [4.149175, 1.287675, 0.205573], [1.573825, 4.435325, -0.205573], [4.435325, 4.149175, 0.205573], [0.286145, 0.0, 2.055688], [2.575355, 2.8615, 2.055688], [1.287675, 1.573825, 4.316948], [4.149175, 1.287675, 3.905802], [1.573825, 4.435325, 4.316948], [4.435325, 4.149175, 3.905802], [-0.286145, 0.0, 6.167063], [3.147645, 2.8615, 6.167063], [0.0, 0.0, 0.0], [2.8615, 2.8615, 0.0], [0.0, 0.0, 4.111375], [2.8615, 2.8615, 4.111375], [2.8615, 0.0, 2.055688], [0.0, 2.8615, 2.055688], [2.8615, 0.0, 6.167063], [0.0, 2.8615, 6.167063]]}, "structure_after_relaxing_A": {"symbols": ["O", "O", "O", "O", "O", "O", "O", "O", "O", "O", "O", "O", "Hf", "Hf", "Hf", "Hf", "Sr", "Sr", "Sr", "Sr"], "cell": [[5.723, 0.0, 0.0], [0.0, 5.723, 0.0], [0.0, 0.0, 8.222127]], "positions": [[1.209873, 1.652039, 7.938625], [4.071373, 1.209461, 0.283502], [1.651627, 4.513539, 7.938625], [4.513127, 4.070961, 0.283502], [0.37392, 0.082162, 2.055532], [2.48758, 2.943662, 2.055532], [1.209873, 1.652039, 4.394565], [4.071373, 1.209461, 3.827562], [1.651627, 4.513539, 4.394565], [4.513127, 4.070961, 3.827562], [5.34908, -0.082162, 6.166595], [3.23542, 2.779338, 6.166595], [0.0, -0.0, 0.0], [2.8615, 2.8615, 0.0], [0.0, 0.0, 4.111064], [2.8615, 2.8615, 4.111064], [2.887802, -0.150712, 2.055532], [-0.026302, 2.710788, 2.055532], [2.835198, 0.150712, 6.166595], [0.026302, 3.012212, 6.166595]]}}, {"material": "SrSnO₃", "is_an_ordered_model_of_an_alloy": false, "strains_along_the_cell_vectors_in_the_plane_percent": [0.0, 0.0], "principal_strains_in_the_plane_percent": [0.0, 0.0], "strain_along_the_growth_percent": -0.06, "mean_bonds_A": {"Sn–O": 2.06}, "mean_B_O_B_angles_degrees": {"in the plane": 158.3, "across the plane": 158.1}, "electronic_permittivity_r2scan": 3.98, "share_of_exact_exchange": 0.251, "orbitals_of_the_edges_r2scan": {"valence": {"O 2p": 0.992, "Sr 4p": 0.006}, "conduction": {"O 2s": 0.236, "O 2p": 0.208, "Sn 5s": 0.456, "Sr 4s": 0.007, "Sr 5s": 0.092}}, "gap_eV": {"r²SCAN": 2.631, "HSE06": 3.542, "dielectric-dependent hybrid": 4.276, "that hybrid with spin–orbit coupling": 4.281}, "structure_before_relaxing_A": {"symbols": ["O", "O", "O", "O", "O", "O", "O", "O", "O", "O", "O", "O", "Sn", "Sn", "Sn", "Sn", "Sr", "Sr", "Sr", "Sr"], "cell": [[5.723, 0.0, 0.0], [0.0, 5.723, 0.0], [0.0, 0.0, 8.094]], "positions": [[1.287675, 1.573825, -0.202339], [4.149175, 1.287675, 0.202339], [1.573825, 4.435325, -0.202339], [4.435325, 4.149175, 0.202339], [0.286166, 0.0, 2.0235], [2.575334, 2.8615, 2.0235], [1.287675, 1.573825, 4.249339], [4.149175, 1.287675, 3.844661], [1.573825, 4.435325, 4.249339], [4.435325, 4.149175, 3.844661], [-0.286166, 0.0, 6.0705], [3.147666, 2.8615, 6.0705], [0.0, 0.0, 0.0], [2.8615, 2.8615, 0.0], [0.0, 0.0, 4.047], [2.8615, 2.8615, 4.047], [2.8615, 0.0, 2.0235], [0.0, 2.8615, 2.0235], [2.8615, 0.0, 6.0705], [0.0, 2.8615, 6.0705]]}, "structure_after_relaxing_A": {"symbols": ["O", "O", "O", "O", "O", "O", "O", "O", "O", "O", "O", "O", "Sn", "Sn", "Sn", "Sn", "Sr", "Sr", "Sr", "Sr"], "cell": [[5.723, 0.0, 0.0], [0.0, 5.723, 0.0], [0.0, 0.0, 8.089537]], "positions": [[1.243903, 1.615774, 7.803698], [4.105403, 1.245726, 0.285839], [1.617597, 4.477274, 7.803698], [4.479097, 4.107226, 0.285839], [0.38416, 0.076092, 2.022384], [2.47734, 2.937592, 2.022384], [1.243903, 1.615774, 4.330608], [4.105403, 1.245726, 3.758929], [1.617597, 4.477274, 4.330608], [4.479097, 4.107226, 3.758929], [5.33884, -0.076092, 6.067153], [3.24566, 2.785408, 6.067153], [0.0, 0.0, -0.0], [2.8615, 2.8615, -0.0], [-0.0, 0.0, 4.044769], [2.8615, 2.8615, 4.044769], [2.892675, -0.151391, 2.022384], [-0.031175, 2.710109, 2.022384], [2.830325, 0.151391, 6.067153], [0.031175, 3.012891, 6.067153]]}}], "superlattice": {"thicknesses_A": {"SrHfO₃": 22.6, "SrSnO₃": 26.3}, "atoms_held": [1, 3, 6, 8, 11, 14, 17, 20, 23, 26, 29, 31, 34, 36, 39, 42, 45, 48, 51, 53, 56, 59, 63, 66, 70, 73, 76, 79, 82, 85, 89, 92, 95, 98, 102, 105, 108, 111, 115, 118], "structure_before_relaxing_A": {"symbols": ["O", "O", "O", "O", "O", "O", "O", "O", "O", "O", "O", "O", "O", "O", "O", "O", "O", "O", "O", "O", "O", "O", "O", "O", "O", "O", "O", "O", "O", "O", "O", "O", "O", "Hf", "Hf", "Hf", "Hf", "Hf", "Hf", "Hf", "Hf", "Hf", "Hf", "Hf", "Sr", "Sr", "Sr", "Sr", "Sr", "Sr", "Sr", "Sr", "Sr", "Sr", "Sr", "O", "O", "O", "O", "O", "O", "O", "O", "O", "O", "O", "O", "O", "O", "O", "O", "O", "O", "O", "O", "O", "O", "O", "O", "O", "O", "O", "O", "O", "O", "O", "O", "O", "O", "O", "O", "O", "O", "O", "Sn", "Sn", "Sn", "Sn", "Sn", "Sn", "Sn", "Sn", "Sn", "Sn", "Sn", "Sn", "Sn", "Sr", "Sr", "Sr", "Sr", "Sr", "Sr", "Sr", "Sr", "Sr", "Sr", "Sr", "Sr", "Sr"], "cell": [[5.723, 0.0, 0.0], [0.0, 5.723, 0.0], [0.0, 0.0, 48.901844]], "positions": [[1.209873, 1.652039, 48.618342], [1.209873, 1.652039, 7.938625], [1.209873, 1.652039, 16.160752], [4.071373, 1.209461, 8.505629], [4.071373, 1.209461, 16.727756], [1.651627, 4.513539, 48.618342], [1.651627, 4.513539, 7.938625], [1.651627, 4.513539, 16.160752], [4.513127, 4.070961, 8.505629], [4.513127, 4.070961, 16.727756], [0.37392, 0.082162, 2.055532], [0.37392, 0.082162, 10.277659], [0.37392, 0.082162, 18.499786], [2.48758, 2.943662, 2.055532], [2.48758, 2.943662, 10.277659], [2.48758, 2.943662, 18.499786], [1.209873, 1.652039, 4.394565], [1.209873, 1.652039, 12.616692], [1.209873, 1.652039, 20.838819], [4.071373, 1.209461, 3.827562], [4.071373, 1.209461, 12.049689], [4.071373, 1.209461, 20.271816], [1.651627, 4.513539, 4.394565], [1.651627, 4.513539, 12.616692], [1.651627, 4.513539, 20.838819], [4.513127, 4.070961, 3.827562], [4.513127, 4.070961, 12.049689], [4.513127, 4.070961, 20.271816], [5.34908, 5.640838, 6.166595], [5.34908, 5.640838, 14.388722], [3.23542, 2.779338, 6.166595], [3.23542, 2.779338, 14.388722], [3.23542, 2.779338, 22.610849], [0.0, 0.0, -0.0], [0.0, 0.0, 8.222127], [0.0, 0.0, 16.444254], [2.8615, 2.8615, 8.222127], [2.8615, 2.8615, 16.444254], [0.0, 0.0, 4.111064], [0.0, 0.0, 12.333191], [0.0, 0.0, 20.555318], [2.8615, 2.8615, 4.111064], [2.8615, 2.8615, 12.333191], [2.8615, 2.8615, 20.555318], [2.887802, 5.572288, 2.055532], [2.887802, 5.572288, 10.277659], [2.887802, 5.572288, 18.499786], [5.696698, 2.710788, 2.055532], [5.696698, 2.710788, 10.277659], [5.696698, 2.710788, 18.499786], [2.835198, 0.150712, 6.166595], [2.835198, 0.150712, 14.388722], [0.026302, 3.012212, 6.166595], [0.026302, 3.012212, 14.388722], [0.026302, 3.012212, 22.610849], [1.243903, 1.615774, 24.347394], [1.243903, 1.615774, 32.436931], [1.243903, 1.615774, 40.526468], [4.105403, 1.245726, 24.919072], [4.105403, 1.245726, 33.008609], [4.105403, 1.245726, 41.098146], [4.105403, 1.245726, 0.285839], [1.617597, 4.477274, 24.347394], [1.617597, 4.477274, 32.436931], [1.617597, 4.477274, 40.526468], [4.479097, 4.107226, 24.919072], [4.479097, 4.107226, 33.008609], [4.479097, 4.107226, 41.098146], [4.479097, 4.107226, 0.285839], [0.38416, 0.076092, 26.655617], [0.38416, 0.076092, 34.745154], [0.38416, 0.076092, 42.834691], [2.47734, 2.937592, 26.655617], [2.47734, 2.937592, 34.745154], [2.47734, 2.937592, 42.834691], [1.243903, 1.615774, 28.963841], [1.243903, 1.615774, 37.053378], [1.243903, 1.615774, 45.142915], [4.105403, 1.245726, 28.392162], [4.105403, 1.245726, 36.481699], [4.105403, 1.245726, 44.571236], [1.617597, 4.477274, 28.963841], [1.617597, 4.477274, 37.053378], [1.617597, 4.477274, 45.142915], [4.479097, 4.107226, 28.392162], [4.479097, 4.107226, 36.481699], [4.479097, 4.107226, 44.571236], [5.33884, 5.646908, 22.610849], [5.33884, 5.646908, 30.700386], [5.33884, 5.646908, 38.789923], [5.33884, 5.646908, 46.87946], [3.24566, 2.785408, 30.700386], [3.24566, 2.785408, 38.789923], [3.24566, 2.785408, 46.87946], [0.0, -0.0, 24.633233], [0.0, -0.0, 32.72277], [0.0, -0.0, 40.812307], [2.8615, 2.8615, 24.633233], [2.8615, 2.8615, 32.72277], [2.8615, 2.8615, 40.812307], [2.8615, 2.8615, -0.0], [0.0, -0.0, 28.678002], [0.0, -0.0, 36.767539], [0.0, -0.0, 44.857076], [2.8615, 2.8615, 28.678002], [2.8615, 2.8615, 36.767539], [2.8615, 2.8615, 44.857076], [2.892675, 5.571609, 26.655617], [2.892675, 5.571609, 34.745154], [2.892675, 5.571609, 42.834691], [5.691825, 2.710109, 26.655617], [5.691825, 2.710109, 34.745154], [5.691825, 2.710109, 42.834691], [2.830325, 0.151391, 22.610849], [2.830325, 0.151391, 30.700386], [2.830325, 0.151391, 38.789923], [2.830325, 0.151391, 46.87946], [0.031175, 3.012891, 30.700386], [0.031175, 3.012891, 38.789923], [0.031175, 3.012891, 46.87946]]}, "structure_after_relaxing_A": {"symbols": ["O", "O", "O", "O", "O", "O", "O", "O", "O", "O", "O", "O", "O", "O", "O", "O", "O", "O", "O", "O", "O", "O", "O", "O", "O", "O", "O", "O", "O", "O", "O", "O", "O", "Hf", "Hf", "Hf", "Hf", "Hf", "Hf", "Hf", "Hf", "Hf", "Hf", "Hf", "Sr", "Sr", "Sr", "Sr", "Sr", "Sr", "Sr", "Sr", "Sr", "Sr", "Sr", "O", "O", "O", "O", "O", "O", "O", "O", "O", "O", "O", "O", "O", "O", "O", "O", "O", "O", "O", "O", "O", "O", "O", "O", "O", "O", "O", "O", "O", "O", "O", "O", "O", "O", "O", "O", "O", "O", "O", "Sn", "Sn", "Sn", "Sn", "Sn", "Sn", "Sn", "Sn", "Sn", "Sn", "Sn", "Sn", "Sn", "Sr", "Sr", "Sr", "Sr", "Sr", "Sr", "Sr", "Sr", "Sr", "Sr", "Sr", "Sr", "Sr"], "cell": [[5.723, 0.0, 0.0], [0.0, 5.723, 0.0], [0.0, 0.0, 48.901844]], "positions": [[1.25122, 1.629862, 48.646406], [1.209873, 1.652039, 7.938625], [1.20965, 1.654361, 16.162871], [4.071373, 1.209461, 8.505629], [4.070266, 1.210444, 16.726291], [1.625481, 4.482093, 48.649907], [1.651627, 4.513539, 7.938625], [1.652027, 4.515858, 16.16288], [4.513127, 4.070961, 8.505629], [4.514458, 4.071922, 16.726305], [0.362177, 0.080573, 2.061369], [0.37392, 0.082162, 10.277659], [0.36828, 0.084852, 18.50094], [2.490038, 2.94189, 2.056583], [2.48758, 2.943662, 10.277659], [2.493573, 2.946392, 18.500954], [1.205771, 1.656729, 4.391749], [1.209873, 1.652039, 12.616692], [1.202042, 1.666018, 20.8203], [4.064858, 1.204987, 3.834714], [4.071373, 1.209461, 12.049689], [4.069172, 1.213106, 20.278652], [1.65327, 4.517254, 4.389343], [1.651627, 4.513539, 12.616692], [1.65985, 4.527417, 20.820617], [4.517769, 4.067498, 3.837269], [4.513127, 4.070961, 12.049689], [4.515754, 4.074655, 20.278671], [5.349634, 5.641824, 6.168934], [5.34908, 5.640838, 14.388722], [3.232337, 2.780251, 6.164081], [3.23542, 2.779338, 14.388722], [3.224826, 2.788421, 22.608789], [0.003394, 0.005401, 0.016877], [0.0, 0.0, 8.222127], [-0.000882, 0.00208, 16.443914], [2.8615, 2.8615, 8.222127], [2.862581, 2.863584, 16.443956], [-0.002711, 0.002567, 4.11527], [0.0, 0.0, 12.333191], [0.003195, 0.005092, 20.552772], [2.861956, 2.862923, 4.109716], [2.8615, 2.8615, 12.333191], [2.858931, 2.866599, 20.552807], [2.883068, 5.580152, 2.046826], [2.887802, 5.572288, 10.277659], [2.886907, 5.577227, 18.503584], [5.691787, 2.722872, 2.050817], [5.696698, 2.710788, 10.277659], [5.69799, 2.71569, 18.503558], [2.834835, 0.151263, 6.164737], [2.835198, 0.150712, 14.388722], [0.025513, 3.013193, 6.165671], [0.026302, 3.012212, 14.388722], [0.029152, 3.009308, 22.619351], [1.246648, 1.607318, 24.339649], [1.243903, 1.615774, 32.436931], [1.243754, 1.615265, 40.526208], [4.104063, 1.237726, 24.920545], [4.105403, 1.245726, 33.008609], [4.105514, 1.244102, 41.098764], [4.10366, 1.261115, 0.29298], [1.615268, 4.468739, 24.339485], [1.617597, 4.477274, 32.436931], [1.618347, 4.476701, 40.525347], [4.480937, 4.099243, 24.920315], [4.479097, 4.107226, 33.008609], [4.480331, 4.105663, 41.098011], [4.468291, 4.113183, 0.295894], [0.386475, 0.072835, 26.654231], [0.38416, 0.076092, 34.745154], [0.387116, 0.07393, 42.833616], [2.4754, 2.934363, 26.654205], [2.47734, 2.937592, 34.745154], [2.476566, 2.938285, 42.835371], [1.243087, 1.613576, 28.96381], [1.243903, 1.615774, 37.053378], [1.249225, 1.611158, 45.144201], [4.104364, 1.241316, 28.391294], [4.105403, 1.245726, 36.481699], [4.105392, 1.242335, 44.5695], [1.618616, 4.47506, 28.963784], [1.617597, 4.477274, 37.053378], [1.619542, 4.473451, 45.149457], [4.480381, 4.102794, 28.39124], [4.479097, 4.107226, 36.481699], [4.482598, 4.101187, 44.569138], [5.360181, 5.650338, 22.608785], [5.338845, 5.644978, 30.699892], [5.33884, 5.646908, 38.789923], [5.366388, 5.658842, 46.872053], [3.245722, 2.783487, 30.699909], [3.24566, 2.785408, 38.789923], [3.251658, 2.787506, 46.88269], [-0.002359, -0.006099, 24.631715], [0.0, 0.0, 32.72277], [0.00062, -0.001118, 40.811427], [2.864482, 2.85541, 24.631754], [2.8615, 2.8615, 32.72277], [2.861686, 2.860705, 40.812932], [2.858947, 2.867495, 0.020711], [0.000404, -0.003155, 28.676933], [0.0, 0.0, 36.767539], [0.000594, -0.00399, 44.853281], [2.861324, 2.858364, 28.676937], [2.8615, 2.8615, 36.767539], [2.865564, 2.859072, 44.859381], [2.892926, 5.565916, 26.655696], [2.892675, 5.571609, 34.745154], [2.894022, 5.569039, 42.834162], [5.691948, 2.704347, 26.655636], [5.691825, 2.710109, 34.745154], [5.693082, 2.707178, 42.83264], [2.833328, 0.147836, 22.619427], [2.830386, 0.150317, 30.700006], [2.830325, 0.151391, 38.789923], [2.839331, 0.148822, 46.87548], [0.031212, 3.011802, 30.699949], [0.031175, 3.012891, 38.789923], [0.03788, 3.002246, 46.870905]]}}, "run_times": ["r²SCAN relaxation of a strained layer in the DFT code, 4 runs (20 atoms): 24 to 94 s each on 16 vCPUs (AMD EPYC, Intel Xeon).", "r²SCAN bands and permittivity of a strained layer in the DFT code, 2 runs (20 atoms): 63 to 69 s each on 16 vCPUs (AMD EPYC).", "r²SCAN, HSE06, dielectric-dependent hybrid and spin–orbit levels of a strained layer in the DFT code, 2 runs (20 atoms): 136 to 184 s each on 16 vCPUs (AMD EPYC, Intel Xeon).", "r²SCAN relaxation of the superlattice (120 atoms): 247 s on 16 vCPUs (AMD EPYC)."]}